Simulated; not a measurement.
{"formula": "Zr2BiP", "space_group": "R3m", "property": "Bader charges", "method": {"name": "r²SCAN, with Bader's analysis of the density", "program": "our DFT code", "known_error": "In our tests on over 100 crystals, our DFT code's and VASP's mean charges of an element differed by 0.01 e in the median, and by about 0.3 e at most, in perchlorates, where our DFT code's match a calculation with all the electrons."}, "notes": ["Sites are numbered by element in the order of the structure's list, and are given only where an element's atoms differ by 0.05 e or more.", "A Bader charge is not an oxidation state: in a salt it's usually smaller, and in an alloy it also counts how the atoms share the space.", "Our own script averages the atoms' charges, and gives any maximum of the density on a bond between two like atoms of a non-metal or metalloid to those atoms.", "Electrons between the atoms, as in an electride, count as an atom's unless the density has a maximum there.", "The values leave out spin–orbit coupling."], "caution": "The crystal's structure or ground state is in some doubt; see the notes after the results.", "values": {"mean_charges_e": {"Zr": 1.53, "Bi": -1.12, "P": -1.94}, "charges_of_unlike_sites_e": {"Zr1": 1.58, "Zr2": 1.49}, "mean_basin_volumes_Å3": {"Zr": 15.5, "Bi": 33.0, "P": 24.2}}, "structure": {"cell": {"a": 3.842, "c": 20.674}, "sites": [["Zr", "3a", 0, 0, 0], ["Zr", "3a", 0, 0, 0.2012], ["Bi", "3a", 0, 0, 0.4333], ["P", "3a", 0, 0, 0.6018]], "relaxed_in": "r²SCAN", "starting_structure": "a calculated one from the Alexandria database"}, "ground_state": {"method": "r²SCAN", "program": "our DFT code", "energy_above_hull_meV_per_atom": 44, "magnetic_order": "none"}, "notes_on_the_results": {"notes": ["The remaining notes are on the crystal's structure and ground state.", "The crystal lies 44 meV per atom above another structure of this formula, one built by analogy with a form of Zr₂SbP, in space group P6_3/mmc."]}, "run_times": {"this_property": ["Our DFT code, r²SCAN single point with Bader charges (4 atoms, 2,916 k-points): 30 s on 4 vCPUs (AMD EPYC)."]}}